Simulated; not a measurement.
{"material": "amorphous W₆₄B₃₆", "nominal_atomic_percent": {"B": 36.0, "W": 64.0}, "how_its_cells_were_made": "The learned potential PET-MAD-S 1.6 cooled 6 melts of about 100 atoms (starting temperature 4500 K) at 120 K/ps, with its pressure corrected to DFT's, to 45% of their starting temperature, and then to 300 K in a few ps. VASP, in r²SCAN at one k-point, without spin, then relaxed each glass's atoms and volume at 0 K. So fast a quench leaves more disorder than a real glass has, and the composition may really crystallise or unmix.", "cell": "Number 4 of 6. One cell's values scatter about the glass's.", "atoms_in_the_cell": {"B": 36, "W": 64}, "structure": {"method": "A learned potential's quench, relaxed in r²SCAN by VASP.", "cubic_cell_side_angstrom": 10.814, "positions_angstrom": {"B": [[3.14, 2.01, 1.23], [6.41, 3.87, 4.03], [1.44, 8.4, 8.78], [1.18, 0.57, 8.99], [9.24, 10.24, 6.24], [9.03, 6.17, 1.62], [9.49, 2.77, 3.49], [1.28, 10.1, 2.45], [5.91, 7.68, 2.0], [3.23, 6.69, 5.02], [0.39, 8.69, 2.74], [6.99, 8.26, 5.06], [3.77, 8.19, 10.66], [9.12, 7.94, 9.83], [8.23, 9.34, 10.49], [8.49, 2.08, 0.36], [1.69, 5.87, 1.08], [10.59, 3.11, 8.51], [6.41, 9.92, 7.88], [1.89, 8.81, 5.68], [1.59, 2.67, 0.82], [9.95, 2.99, 6.86], [2.32, 3.2, 2.4], [4.2, 9.66, 4.02], [4.69, 9.22, 7.82], [5.72, 3.31, 1.04], [1.32, 1.08, 4.86], [2.65, 0.67, 7.91], [9.71, 8.54, 3.61], [9.58, 6.05, 4.67], [9.93, 4.96, 9.0], [6.3, 2.38, 9.01], [9.16, 1.13, 3.23], [2.73, 5.67, 6.3], [6.93, 2.6, 10.76], [4.72, 3.03, 8.97]], "W": [[3.08, 10.69, 5.83], [6.07, 5.29, 2.19], [2.49, 8.32, 3.62], [9.1, 8.0, 5.82], [1.15, 1.94, 6.91], [1.11, 4.59, 7.36], [7.48, 0.57, 9.86], [6.25, 7.68, 7.1], [6.92, 9.66, 1.54], [3.02, 7.76, 7.25], [0.06, 4.03, 4.79], [8.62, 4.36, 0.36], [0.17, 4.12, 1.86], [3.56, 4.19, 0.53], [8.1, 10.15, 3.99], [7.88, 7.41, 3.17], [5.55, 2.03, 5.3], [4.98, 1.05, 0.53], [10.68, 9.68, 9.94], [5.0, 6.91, 9.22], [2.35, 6.66, 9.76], [6.04, 4.59, 10.1], [6.25, 4.23, 7.27], [4.9, 0.72, 8.3], [1.72, 0.3, 0.59], [1.08, 4.31, 10.03], [5.1, 7.55, 4.07], [0.49, 1.57, 2.77], [10.46, 6.41, 10.78], [7.15, 5.91, 5.24], [7.46, 1.01, 6.97], [5.8, 9.25, 9.94], [2.55, 2.92, 4.67], [9.83, 0.87, 8.14], [0.61, 9.67, 7.2], [7.31, 7.05, 0.29], [10.59, 1.95, 10.49], [2.59, 5.33, 3.29], [2.76, 2.09, 9.68], [10.66, 7.1, 8.18], [4.61, 4.9, 5.21], [9.52, 8.44, 1.32], [9.88, 1.31, 5.31], [4.58, 2.96, 2.87], [7.31, 2.34, 2.4], [8.52, 4.68, 3.18], [0.11, 6.51, 2.94], [5.66, 0.33, 3.32], [4.19, 9.48, 1.56], [2.96, 9.78, 9.41], [7.97, 6.27, 8.66], [2.97, 0.65, 3.19], [8.48, 9.18, 8.12], [3.7, 2.64, 6.99], [5.69, 10.01, 5.74], [8.04, 3.16, 5.45], [3.94, 6.71, 1.39], [0.87, 6.78, 5.54], [1.61, 8.29, 0.97], [9.3, 0.25, 1.29], [0.35, 9.88, 4.52], [3.71, 4.93, 8.22], [8.34, 3.21, 8.76], [9.3, 5.18, 6.72]]}}, "density": {"method": "The volume that VASP's r²SCAN gave after the learned potential's quench.", "known_error": "Against 31 measured amorphous metals it was 3% high on average, and its root-mean-square error in a change was 9%.", "g_per_cm3": 16.0}, "resistivity": {"method": "Calculated by the Kubo–Greenwood formula, in r²SCAN without spin, by our plane-wave PAW DFT code, at 500 eV on a shifted 3×3×3 mesh. The formula's delta function is broadened to a half-width of 0.1 eV at 1/e of its height. The conductivity is averaged over the axes. The structure is VASP's relaxed one, with no thermal motion, so the temperature enters only by the Fermi function. Spin–orbit coupling, localisation beyond the cell, and a real sample's impurities, voids and surfaces are left out.", "known_error": "It narrowly missed our bar on 93 measured amorphous metals with under 40% of Mn, Fe and Co. It was about 10% low on average, and the root-mean-square error of the logarithm was 26% (32% among films), against 53% for one constant. By a split made afterwards, the 71 that are based on transition metals give 21% against 28%, with 83% of clearly different pairs in the right order, where our bar is 85%. All ten that measure over 300 µΩ cm came out at 0.4 to 0.7 of that. Only one of the 93 held nitrogen, and none was a boride or phosphide of an early transition metal.", "cautions": ["Some of these results are doubtful; see the notes after them."], "at_300_k_microohm_cm": 186.0, "at_other_broadenings_microohm_cm": {"0.05 eV": 227.0, "0.2 eV": 162.0, "0.4 eV": 152.0}, "notes_on_the_results": {"cautions": ["In this cell, the program found no broadening at which the conductivity is level at 300 K.", "Halving or doubling the broadening changes it by over a fifth, so it isn't converged.", "Among the checked alloys that were calculated at 100 to 200 µΩ cm, one constant did as well as this method (22%), so a small difference from another such alloy may not be real."]}}, "density_of_states": {"method": "Our sums over the same levels, in r²SCAN without spin, by our plane-wave PAW DFT code, each broadened by exp(−x²/s²) with s = 0.15 eV, and counting both spins.", "known_error": "It wasn't checked against measurements. A measured Sommerfeld coefficient is larger than the bare one, by the electrons' coupling to vibrations and spins.", "at_the_fermi_level_per_ev_and_atom": 0.41}, "run_times": ["r²SCAN ground state and Kubo–Greenwood sums in our DFT code (100 atoms): 130 s on 16 vCPUs (AMD EPYC)."]}